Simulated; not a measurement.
{"formula": "TcICl3", "space_group": "Cc", "property": "electric field gradients and quadrupole couplings", "method": {"name": "r²SCAN+rVV10", "program": "dft", "known_error": "In our tests on 74 crystals, none a known magnet or with a U, 83 quadrupole couplings lay typically 10% from the measured ones, but small ones can be far off, and in four salts with nearly degenerate d orbitals Fe's Mössbauer splittings were mostly 1.6 to 3 times too large."}, "notes": ["The gradients are for atoms at rest. Vzz is the tensor's principal value of largest size. A coupling is the size of eQVzz/h, for the isotope's tabulated quadrupole moment Q (Stone, IAEA, INDC(NDS)-0833, 2021). A site's number counts its element's sites in the structure's order.", "Spin–orbit coupling is left out, which can move the gradients at and beside I. In our tests it moved some heavy elements' by next to nothing, and Bi's in Bi₂Se₃ by over half.", "The gradients are those of the magnetic state, whose order, uneven filling of the orbitals or slight distortion can give a site a gradient or an asymmetry that the structure's symmetry forbids. Where it makes a site's atoms differ, the largest is given. An NQR line leaves out the hyperfine field of that order, which would split it.", "The remaining notes are on the crystal's structure and ground state.", "Without a U, the gap in r²SCAN+rVV10 of a compound with moments on an open d shell can be several times too narrow.", "With spin–orbit coupling a gap in r²SCAN+rVV10 is usually too narrow, so it needn't be nearer the real one than the gap without.", "r²SCAN+rVV10 can choose the wrong magnetic order, or give one to a crystal that really has none."], "values": {"sites": {"Tc": {"Vzz_1e21_V_per_m2": 2.13, "asymmetry": 0.63, "isotope": "99Tc", "quadrupole_coupling_size_MHz": 6.63, "highest_NQR_line_MHz": 1.07}, "I": {"Vzz_1e21_V_per_m2": 50.7, "asymmetry": 0.33, "isotope": "127I", "quadrupole_coupling_size_MHz": 844, "highest_NQR_line_MHz": 248}, "Cl1": {"Vzz_1e21_V_per_m2": -13.8, "asymmetry": 0.56, "Vzz_axis": "at 90° to its shortest bond (to Tc)", "isotope": "35Cl", "quadrupole_coupling_size_MHz": 27.3, "highest_NQR_line_MHz": 14.3}, "Cl2": {"Vzz_1e21_V_per_m2": 16.1, "asymmetry": 0.16, "Vzz_axis": "towards a neighbouring Tc", "isotope": "35Cl", "quadrupole_coupling_size_MHz": 31.8, "highest_NQR_line_MHz": 16.0}, "Cl3": {"Vzz_1e21_V_per_m2": -13.9, "asymmetry": 0.56, "Vzz_axis": "at 89° to its shortest bond (to Tc)", "isotope": "35Cl", "quadrupole_coupling_size_MHz": 27.4, "highest_NQR_line_MHz": 14.4}}}, "structure": {"cell": {"a": 7.24, "b": 15.423, "c": 6.052, "beta": 123.66}, "sites": [["Tc", "4a", 0, 0.0661, 0], ["I", "4a", 0.2621, 0.1811, 1.0081], ["Cl", "4a", 0.2213, 0.0516, 0.472], ["Cl", "4a", 0.2688, 0.3349, 0.4974], ["Cl", "4a", 0.2751, 0.4467, 0.0289]], "relaxed_in": "r²SCAN+rVV10", "starting_structure": "a calculated one from the Alexandria database"}, "ground_state": {"method": "r²SCAN+rVV10", "program": "dft", "energy_above_hull_meV_per_atom": 10, "magnetic_order": "antiferromagnetic"}, "notes_on_the_results": {"notes": ["By Löwdin's projections, Cl1's p orbital along the axis of Vzz holds 1.92 electrons, and the two across it 1.71 each on average; Cl2's p orbital along the axis of Vzz holds 1.58 electrons, and the two across it 1.87 each on average; Cl3's p orbital along the axis of Vzz holds 1.93 electrons, and the two across it 1.71 each on average. These counts move charge from anions to cations, so they compare only between sites with like neighbours, and to about 0.03 electron. In our tests such counts followed large changes of a gradient, but not always those of about 10%."]}, "run_times": {"this_property": ["r²SCAN+rVV10 single point with electric field gradients (20 atoms, 72 k-points, spin-polarised): 84 s on 16 vCPUs (Intel Xeon).", "r²SCAN+rVV10 single point (20 atoms, 72 k-points, spin-polarised): 2.5 min on 16 vCPUs (Intel Xeon).", "Together these used 62 vCPU-minutes."]}}